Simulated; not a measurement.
{"formula": "CsReO4", "space_group": "I4_1/amd", "property": "shifts of the vibrations at Γ with pressure", "method": {"name": "harmonic modes at Γ, from force constants by perturbation theory in r²SCAN, in cells with 2% less and more volume, with the shape and atoms relaxed", "program": "The DFT code, with our own scripts for the modes and their slopes", "known_error": "In our tests on 14 insulators without moments, half of 62 measured slopes, all under 10 cm⁻¹ per GPa, were met within 0.4, and nine in ten within 1.1."}, "notes": ["A Grüneisen parameter is −d ln ν/d ln V, and a slope is that times the frequency over the bulk modulus, both at zero pressure and 0 K.", "A line whose frequency is imaginary or zero is given no shift.", "Under 50 cm⁻¹ neither a Grüneisen parameter nor a slope counts as a value, since a small error in the forces can change them much.", "In our tests, two codes' Grüneisen parameters differed by up to 0.15 for lines above 170 cm⁻¹, and mostly by up to 0.4 for those from 90 to 150, and none under 90 was compared. For a line near 90 cm⁻¹ that pressure softens fast, they were −5.9 and −4.4.", "Polar modes are taken at their transverse frequencies.", "A negative frequency is an imaginary one.", "The values leave out spin–orbit coupling.", "The remaining notes are on the crystal's structure and ground state.", "A real form can lie above another if it is made at high pressure or temperature. DFT can also misrank two forms, as r²SCAN puts rutile above anatase, and hcp Co above bcc.", "The gap in r²SCAN is typically 20 to 30% too narrow, by our tests."], "caution": "Some of these results are doubtful; see the notes after them.", "structure": {"origin_choice": 2, "cell": {"a": 5.912, "c": 14.749}, "sites": [["Cs", "4a", 0, 0.75, 0.125], ["Re", "4b", 0, 0.25, 0.375], ["O", "16h", 0, 0.0101, 0.3079]], "relaxed_in": "r²SCAN", "starting_structure": "a calculated one from the Materials Project"}, "values": {"highest_mode_slope_cm-1_per_GPa": null, "highest_mode_gruneisen_parameter": null, "least_gruneisen_parameter_of_modes_from_50_cm-1": null, "modes": [{"frequency_cm-1": -49, "symmetry": "A2g", "allowed_in": "neither Raman nor infrared", "gruneisen_parameter": null, "slope_cm-1_per_GPa": null, "kinetic_energy_and_motion": "O 100%; turns ReO₄ groups"}, {"frequency_cm-1": -40, "symmetry": "Eg", "allowed_in": "Raman", "gruneisen_parameter": null, "slope_cm-1_per_GPa": null, "kinetic_energy_and_motion": "O 64%, Re 28%"}, {"frequency_cm-1": 30, "symmetry": "Eu", "allowed_in": "infrared", "gruneisen_parameter": null, "slope_cm-1_per_GPa": null, "kinetic_energy_and_motion": "O 94%; turns ReO₄ groups"}, {"frequency_cm-1": 35, "symmetry": "B1g", "allowed_in": "Raman", "gruneisen_parameter": null, "slope_cm-1_per_GPa": null, "kinetic_energy_and_motion": "Re 57%, Cs 25%, O 18%; shifts ReO₄ groups"}, {"frequency_cm-1": 47, "symmetry": "Eg", "allowed_in": "Raman", "gruneisen_parameter": null, "slope_cm-1_per_GPa": null, "kinetic_energy_and_motion": "Cs 82%"}, {"frequency_cm-1": 56, "symmetry": "Eu", "allowed_in": "infrared", "gruneisen_parameter": null, "slope_cm-1_per_GPa": null, "kinetic_energy_and_motion": "Cs 61%, Re 23%, O 16%"}, {"frequency_cm-1": 67, "symmetry": "Eg", "allowed_in": "Raman", "gruneisen_parameter": null, "slope_cm-1_per_GPa": null, "kinetic_energy_and_motion": "O 56%, Re 33%"}, {"frequency_cm-1": 77, "symmetry": "A2u", "allowed_in": "infrared", "gruneisen_parameter": null, "slope_cm-1_per_GPa": null, "kinetic_energy_and_motion": "Cs 65%, Re 27%"}, {"frequency_cm-1": 82, "symmetry": "B1g", "allowed_in": "Raman", "gruneisen_parameter": null, "slope_cm-1_per_GPa": null, "kinetic_energy_and_motion": "Cs 75%, Re 19%"}, {"frequency_cm-1": 87, "symmetry": "B1u", "allowed_in": "neither Raman nor infrared", "gruneisen_parameter": null, "slope_cm-1_per_GPa": null, "kinetic_energy_and_motion": "O 100%; turns ReO₄ groups"}, {"frequency_cm-1": 324, "symmetry": "Eu", "allowed_in": "infrared", "gruneisen_parameter": null, "slope_cm-1_per_GPa": null, "kinetic_energy_and_motion": "O 85%, Re 15%; bends ReO₄ groups"}, {"frequency_cm-1": 325, "symmetry": "A2u", "allowed_in": "infrared", "gruneisen_parameter": null, "slope_cm-1_per_GPa": null, "kinetic_energy_and_motion": "O 86%; bends ReO₄ groups"}, {"frequency_cm-1": 331, "symmetry": "B2g", "allowed_in": "Raman", "gruneisen_parameter": null, "slope_cm-1_per_GPa": null, "kinetic_energy_and_motion": "O 100%; bends ReO₄ groups"}, {"frequency_cm-1": 338, "symmetry": "A1g", "allowed_in": "Raman", "gruneisen_parameter": null, "slope_cm-1_per_GPa": null, "kinetic_energy_and_motion": "O 100%; bends ReO₄ groups"}, {"frequency_cm-1": 339, "symmetry": "Eg", "allowed_in": "Raman", "gruneisen_parameter": null, "slope_cm-1_per_GPa": null, "kinetic_energy_and_motion": "O 86%; bends ReO₄ groups"}, {"frequency_cm-1": 342, "symmetry": "B1g", "allowed_in": "Raman", "gruneisen_parameter": null, "slope_cm-1_per_GPa": null, "kinetic_energy_and_motion": "O 87%; bends ReO₄ groups"}, {"frequency_cm-1": 342, "symmetry": "A1u", "allowed_in": "neither Raman nor infrared", "gruneisen_parameter": null, "slope_cm-1_per_GPa": null, "kinetic_energy_and_motion": "O 100%; bends ReO₄ groups"}, {"frequency_cm-1": 346, "symmetry": "B2u", "allowed_in": "neither Raman nor infrared", "gruneisen_parameter": null, "slope_cm-1_per_GPa": null, "kinetic_energy_and_motion": "O 100%; bends ReO₄ groups"}, {"frequency_cm-1": 916, "symmetry": "Eg", "allowed_in": "Raman", "gruneisen_parameter": null, "slope_cm-1_per_GPa": null, "kinetic_energy_and_motion": "O 88%; stretches Re–O antisymmetrically"}, {"frequency_cm-1": 931, "symmetry": "Eu", "allowed_in": "infrared", "gruneisen_parameter": null, "slope_cm-1_per_GPa": null, "kinetic_energy_and_motion": "O 88%; stretches Re–O antisymmetrically"}, {"frequency_cm-1": 933, "symmetry": "A2u", "allowed_in": "infrared", "gruneisen_parameter": null, "slope_cm-1_per_GPa": null, "kinetic_energy_and_motion": "O 89%; stretches Re–O antisymmetrically"}, {"frequency_cm-1": 951, "symmetry": "B1g", "allowed_in": "Raman", "gruneisen_parameter": null, "slope_cm-1_per_GPa": null, "kinetic_energy_and_motion": "O 89%; stretches Re–O antisymmetrically"}, {"frequency_cm-1": 1005, "symmetry": "B2u", "allowed_in": "neither Raman nor infrared", "gruneisen_parameter": null, "slope_cm-1_per_GPa": null, "kinetic_energy_and_motion": "O 100%; stretches Re–O symmetrically"}, {"frequency_cm-1": 1005, "symmetry": "A1g", "allowed_in": "Raman", "gruneisen_parameter": null, "slope_cm-1_per_GPa": null, "kinetic_energy_and_motion": "O 100%; stretches Re–O symmetrically"}], "bulk_modulus_GPa": 18, "percent_change_of_axes_for_1_percent_of_volume": {"a": 0.41, "c": 0.18}}, "ground_state": {"method": "r²SCAN", "program": "dft", "energy_above_hull_meV_per_atom": 10, "magnetic_order": "none"}, "notes_on_the_results": {"notes": ["An imaginary frequency means that in r²SCAN the crystal would distort along that vibration. Moving the atoms along the vibration at 49i cm⁻¹ would lower the space group to I4_1/a.", "No shift counts as a value, since the structure is unstable as calculated.", "Its harmonic spectrum, by frozen waves, has a mode of 49i cm⁻¹ at Γ, so the crystal may distort at 0 K, and all of this is for the undistorted structure.", "The remaining notes are on the crystal's structure and ground state.", "The crystal lies 10 meV per atom above another structure of this formula, one from the Materials Project in space group Pnma."]}, "run_times": {"this_property": ["r²SCAN relaxation in a fixed cell, 5 runs (12 atoms, 147 k-points): from 5 s (2 steps) to 10 s (4 steps) on 16 vCPUs (AMD EPYC), summing to 35 s.", "r²SCAN DFPT Γ-point phonons with their ground state, 3 runs (12 atoms, 32 k-points): 13 to 20 s each on 16 vCPUs (Intel Xeon), summing to 47 s.", "Together these used 22 vCPU-minutes."]}}